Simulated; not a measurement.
{"material": "amorphous Ge₃₀As₂₁Se₄₉", "family": "selector and phase-change alloys", "design": {"base": "Se", "second": "Ge", "second_percent": 30, "third": "As", "third_percent": 21, "fourth": null, "fourth_percent": 0}, "nominal_atomic_percent": {"As": 21.0, "Ge": 30.0, "Se": 49.0}, "method": "One cell of this glass, which learned potentials quenched from the melt and DFT then relaxed. One cell's values scatter about the glass's. The melts were cooled under a load, which was chosen to bring six trial glasses near their measured densities. So fast a quench leaves more disorder than a real glass has, and the composition may really crystallise or unmix. VASP then calculated the cells in r²SCAN+rVV10 at one k-point, without spin. A cell counts as relaxed if no force is over 0.15 eV/Å. A learned potential proposes how the ions follow a strain or a field, and directions in which it slides are pinned. That can leave one cell's modulus a fifth too high. The moduli are Voigt's averages, an upper bound. Neighbours are counted within 0.4 Å of the sum of their covalent radii but not across four-membered rings, and their means are over the atoms. The mean bond length averages each kind of bond's median. The formation energy is from the elements' crystals and molecules, whose runs had their own cutoff and k-meshes, with no correction. The electrons' responses are plain r²SCAN's. The spectrum is of independent electrons on a finer mesh, with the empty bands raised by HSE06's shift. Tauc's line is fitted where α is 100,000 to 400,000 per cm. The index is at 1550 nm, from that spectrum alone. The index leaves out the defects' absorption, below the Tauc gap or under 0.25 eV in r²SCAN. A nearly gapless cell's index can be a fifth from the others'.", "check_against_measurements": {"summary": "Against measurements on chalcogenide films and glasses, this method's mean error, and its root-mean-square error in a change, were: density 3% low and 4% (32 cases, and 1 with no value); Young's modulus 14% low and 20% (32 cases); index 7% high and 11% (18 cases); dielectric constant κ 4% high and 24% (8 cases, and 2 with no value); Tauc gap 22% low and 29% (27 cases). Over amorphous materials of all sorts, they were 1% high and 2% for 50 bond lengths, and 1% high and 13% for 53 coordination numbers. Between like materials the Tauc gap did no better than predicting no change. There were too few cases to judge dielectric constant κ. No formation energy or thermal conductivity was compared.", "properties": {"density": {"bar": "met", "least_change_taken_as_resolved": "10%"}, "Young's modulus": {"bar": "missed, with an error in a change of 20%, against a bar of 13% and 44% for predicting no change", "least_change_taken_as_resolved": "22%"}, "refractive index": {"bar": "missed, with an error in a change of 11%, against a bar of 3.5% and 22% for predicting no change", "least_change_taken_as_resolved": "13%"}, "mean bond length": {"bar": "missed, with an error in a change of 2.7% among films, against a bar of 2% and 22% for predicting no change", "least_change_taken_as_resolved": "4%"}, "mean coordination number": {"bar": "missed, with an error in a change of 13% (15% among films), against a bar of 10% and 69% for predicting no change", "least_change_taken_as_resolved": "17%"}}, "failed": {"Tauc gap, between like materials": "an error in a change of 29%, against a bar of 9% and 24% for predicting no change"}}, "atoms_in_the_cell": {"As": 20, "Ge": 29, "Se": 47}, "density_g_per_cm3": 4.454, "youngs_modulus_gpa": 23.578, "mean_coordination": 2.792, "mean_bond_length_angstrom": 2.424, "formation_energy_ev_per_atom": -0.104, "bulk_modulus_gpa": 15.693, "shear_modulus_gpa": 9.434, "failures": [], "structure_from_the_learned_potential": {"cubic_cell_side_angstrom": 13.857, "positions_angstrom": {"As": [[11.064, 2.092, 2.74], [2.294, 11.908, 5.196], [2.336, 0.191, 0.614], [4.666, 11.724, 5.72], [1.97, 0.134, 3.854], [10.167, 10.408, 9.587], [10.675, 13.756, 1.709], [9.086, 12.593, 9.977], [9.673, 0.657, 13.449], [11.303, 6.898, 5.117], [2.295, 9.687, 1.925], [7.562, 0.095, 6.216], [11.425, 5.974, 2.807], [8.85, 9.269, 11.363], [8.987, 6.054, 2.098], [7.06, 1.366, 3.151], [7.517, 11.329, 11.417], [8.808, 3.077, 2.731], [3.56, 8.045, 0.456], [13.602, 6.05, 5.695]], "Ge": [[10.33, 2.97, 10.243], [1.029, 5.145, 11.104], [0.024, 7.803, 7.45], [2.094, 1.846, 10.836], [7.326, 12.552, 8.244], [12.887, 10.326, 0.399], [7.9, 12.743, 13.404], [8.188, 6.336, 4.387], [10.724, 8.878, 7.484], [1.606, 2.43, 4.982], [12.537, 0.578, 5.772], [12.173, 2.619, 12.163], [5.666, 10.292, 3.674], [13.611, 11.646, 7.89], [2.872, 4.093, 8.21], [12.148, 9.916, 11.083], [0.121, 13.272, 12.172], [8.534, 13.259, 2.847], [4.55, 6.621, 3.699], [6.285, 7.939, 6.576], [11.321, 8.169, 1.772], [5.758, 1.514, 0.997], [8.615, 2.803, 0.365], [7.087, 7.928, 9.987], [8.331, 3.868, 8.131], [4.548, 10.941, 8.34], [2.177, 5.772, 3.082], [8.233, 4.885, 11.514], [3.286, 7.541, 9.709]], "Se": [[3.398, 1.891, 8.856], [6.413, 3.581, 0.05], [10.263, 2.32, 7.986], [8.065, 8.582, 5.044], [5.535, 7.451, 1.713], [2.794, 13.739, 11.939], [2.587, 3.72, 12.159], [7.859, 2.667, 10.638], [5.779, 13.767, 13.132], [0.155, 1.055, 0.368], [5.321, 13.072, 9.345], [2.234, 8.62, 7.85], [0.726, 7.431, 4.03], [4.208, 8.599, 5.024], [11.56, 11.697, 12.889], [12.778, 5.005, 12.059], [4.504, 5.591, 9.046], [12.204, 7.595, 9.089], [3.51, 2.173, 1.334], [1.669, 7.388, 11.436], [6.595, 6.412, 11.995], [5.227, 0.155, 5.58], [13.625, 1.402, 10.391], [13.804, 2.34, 6.664], [13.505, 13.485, 3.814], [6.95, 10.171, 7.907], [4.004, 11.29, 2.071], [12.191, 10.219, 2.663], [7.771, 11.448, 1.532], [0.686, 4.8, 8.764], [12.566, 8.068, 13.622], [9.0, 8.373, 1.413], [1.307, 10.824, 13.83], [3.211, 3.982, 5.858], [12.957, 9.858, 6.378], [10.505, 1.468, 4.963], [0.893, 3.732, 3.078], [11.736, 13.075, 7.569], [4.864, 9.037, 10.653], [8.472, 12.134, 4.961], [9.743, 5.184, 5.833], [1.774, 12.753, 7.375], [9.693, 5.433, 9.695], [9.91, 4.521, 13.206], [2.134, 6.138, 0.758], [6.115, 5.236, 4.906], [0.258, 11.116, 10.095]]}}, "structure_relaxed_by_dft": {"cubic_cell_side_angstrom": 13.972, "positions_angstrom": {"As": [[11.153, 2.068, 2.781], [2.277, 12.057, 5.166], [2.412, 0.149, 0.624], [4.641, 11.77, 5.79], [1.993, 0.193, 3.841], [10.306, 10.496, 9.668], [10.724, 13.885, 1.668], [9.205, 12.71, 9.88], [9.741, 0.731, 13.527], [11.427, 6.901, 5.277], [2.313, 9.745, 1.981], [7.624, 0.02, 6.049], [11.485, 6.08, 2.921], [8.878, 9.418, 11.398], [9.03, 6.182, 2.299], [7.138, 1.382, 3.085], [7.549, 11.519, 11.319], [8.908, 3.096, 2.788], [3.608, 8.116, 0.505], [13.741, 6.065, 5.755]], "Ge": [[10.472, 2.989, 10.392], [1.002, 5.18, 11.179], [0.1, 7.843, 7.475], [2.01, 1.852, 11.005], [7.444, 12.661, 8.121], [12.961, 10.405, 0.405], [7.945, 12.947, 13.327], [8.232, 6.336, 4.619], [10.907, 8.998, 7.508], [1.617, 2.436, 5.06], [12.663, 0.537, 5.807], [12.217, 2.771, 12.385], [5.667, 10.338, 3.799], [13.763, 11.736, 7.931], [2.846, 4.065, 8.312], [12.28, 10.063, 11.191], [0.063, 13.431, 12.285], [8.566, 13.353, 2.723], [4.594, 6.638, 3.759], [6.189, 8.073, 6.834], [11.376, 8.304, 1.903], [5.837, 1.57, 0.924], [8.73, 2.871, 0.408], [7.202, 7.98, 10.007], [8.505, 3.872, 8.245], [4.465, 11.258, 8.436], [2.228, 5.821, 3.131], [8.378, 4.951, 11.618], [3.36, 7.508, 9.806]], "Se": [[3.289, 1.86, 9.011], [6.524, 3.683, 0.106], [10.414, 2.292, 8.126], [8.092, 8.552, 5.381], [5.565, 7.41, 1.738], [2.763, 13.82, 12.041], [2.518, 3.742, 12.305], [7.993, 2.717, 10.777], [5.826, 0.039, 13.111], [0.209, 0.974, 0.445], [5.503, 13.391, 9.234], [2.332, 8.572, 7.911], [0.713, 7.467, 4.052], [4.171, 8.648, 5.01], [11.639, 11.79, 12.976], [12.853, 5.145, 12.098], [4.507, 5.486, 9.231], [12.351, 7.61, 9.062], [3.577, 2.191, 1.272], [1.709, 7.407, 11.518], [6.713, 6.478, 12.017], [5.303, 0.029, 5.356], [13.663, 1.472, 10.549], [13.898, 2.332, 6.708], [13.635, 13.683, 3.789], [6.831, 10.296, 8.021], [4.023, 11.362, 2.154], [12.35, 10.34, 2.706], [7.755, 11.626, 1.311], [0.668, 4.834, 8.826], [12.461, 8.161, 13.766], [9.031, 8.549, 1.773], [1.308, 10.816, 13.958], [3.323, 3.848, 5.983], [13.197, 9.918, 6.403], [10.605, 1.402, 5.015], [0.965, 3.764, 3.149], [11.835, 13.082, 7.552], [4.956, 9.01, 10.691], [8.557, 12.161, 4.813], [9.869, 5.132, 5.955], [1.733, 12.935, 7.332], [9.874, 5.45, 9.799], [10.003, 4.639, 13.39], [2.171, 6.21, 0.791], [6.128, 5.24, 5.03], [0.271, 11.293, 10.158]]}}, "run_times": ["melt and quench on a learned NEP in LAMMPS, and an anneal on PET-MAD-S 1.6, 6 runs (96 to 104 atoms): 1,106 to 1,246 s each on 4 vCPUs (AMD EPYC, Intel Xeon).", "r²SCAN+rVV10 relaxation in VASP, 6 runs (96 to 104 atoms): 386 to 1,347 s each on 16 vCPUs (AMD EPYC, Intel Xeon).", "r²SCAN response to a field in VASP, 4 runs (96 to 104 atoms): 1,701 to 4,171 s each on 16 vCPUs (AMD EPYC, Intel Xeon).", "r²SCAN+rVV10 force constants in VASP, 4 runs (96 to 104 atoms): 495 to 1,031 s each on 16 vCPUs (AMD EPYC, Intel Xeon).", "r²SCAN+rVV10 elastic constants in VASP, 6 runs (96 to 104 atoms): 657 to 1,148 s each on 16 vCPUs (AMD EPYC, Intel Xeon).", "HSE06 levels in VASP, 4 runs (96 to 104 atoms): 161 to 237 s each on 16 vCPUs (AMD EPYC).", "r²SCAN optical spectrum in VASP, 4 runs (96 to 104 atoms): 403 to 677 s each on 16 vCPUs (AMD EPYC, Intel Xeon)."]}